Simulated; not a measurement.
{"formula": "CaAlF6", "space_group": "Fm-3m", "property": "magnetic ground state among collinear orders", "method": {"name": "r²SCAN", "program": "dft", "known_error": "On oxides and halides that come out as metals without a U in our tests, it told rightly whether a magnet has a net moment or is an antiferromagnet in 25 of 44, and gave moments to 32 of 38 that have no magnetic order. Its competing phases and elements may have used any of our builds. Put on one zero, their energies agreed within 0.13 meV per atom in nine of ten, but about one magnetic run in fifty ended in another state."}, "notes": ["The moments are spins alone, and a site's is that within a sphere whose radius is about 0.4 of its atom's shortest bond.", "r²SCAN can give a metal moments that are too large, or that the real one lacks, and can choose the wrong order."], "caution": "Some of these results are doubtful; see the notes after them.", "values": {"magnetic_order": "ferromagnetic", "kind_of_order_is_decided_in_this_method": false, "net_moment_μB_per_formula_unit": 1.0, "magnetisation_T": 0.089, "site_moments_μB": {"F": 0.16}, "spin_polarisation_at_fermi_level_percent": -100, "whole_band_gap_of_the_insulating_spin_eV": 8.78, "list_of_orders": [{"order": "parallel spins", "energy_meV_per_magnetic_atom": 0}, {"order": "spins opposed in half of the F–F pairs at 3.17 Å", "energy_meV_per_magnetic_atom": 4.2}, {"order": "spins opposed in 2/3 of the F–F pairs at 3.17 Å (0.2 μB on only 2/3 of the F)", "energy_meV_per_magnetic_atom": 7.0}, {"order": "no moments", "energy_meV_per_magnetic_atom": 16.4}]}, "structure": {"cell": {"a": 8.073}, "sites": [["Ca", "4a", 0, 0, 0], ["Al", "4b", 0.5, 0.5, 0.5], ["F", "24e", 0.2781, 0, 0]], "relaxed_in": "r²SCAN", "starting_structure": "a calculated one from the Alexandria database"}, "ground_state": {"method": "r²SCAN", "program": "dft", "energy_above_hull_meV_per_atom": 138}, "notes_on_the_results": {"notes": ["By their coarse meshes of k-points, the list's energies can be several meV off.", "The polarisation is averaged over about 0.1 eV, and is negative since it favours the minority spin.", "The magnetic order is undecided, since the lowest states are too close to rank with confidence. One of them has opposed spins and no net moment, and the values are for another.", "This is the lowest state found from 12 collinear starts. The list's distances and energies, per F, are from rougher runs with fewer k-points, on the structure relaxed from parallel spins. With the two compared states relaxed and with the full k-points, the best other state lies 3.4 meV per F higher.", "It is a half-metal, with its gap in the majority spin. The crystal's carriers and moments are those of holes in its anions' p bands. A functional without exact exchange spreads such holes too far, and so can a hybrid on the same symmetric structure. A real crystal would probably trap them, on single anions or in bonds between two, and not be a magnetic metal."]}}